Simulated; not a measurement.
{"formula": "Nd3CuSnS7", "space_group": "P6_3", "property": "surface energy and band edges", "of": {"face": "(1 1 -2 0)", "termination": "Nd, with half a plane of Nd at 0.36 Å and 2 S at 0.88 Å beneath it as cut"}, "method": {"name": "r²SCAN on a slab, with HSE06 for the band edges that are marked so", "program": "our DFT code", "known_error": "In our tests on ten faces, ionisation energies were on average 0.4 eV off in HSE06 and 0.8 in r²SCAN, and up to 1.1 and 1.7 too low (MgO), and seven faces' affinities 0.3 and 0.4 eV off on average, and up to 0.9 and 1.2; the surface energy is untested."}, "notes": ["The band edges are the crystal's own, and leave out the face's states in the gap.", "The cut isn't flat, but goes round some atoms.", "The cut breaks 14.7 Nd–S (2.93 to 3.15 Å) bonds per nm², for the two new faces together.", "The band edges leave out the 4f levels of Nd, which may really lie in the gap and set the ionisation energy or the affinity.", "The slab is bare and stoichiometric. A learned potential (PET-OMat) chose its cut and starting positions, from which r²SCAN relaxed it, with its middle held. A reconstruction may have been missed.", "The values leave out spin–orbit coupling.", "The remaining notes are on the crystal's structure and ground state.", "Nd is calculated as trivalent, with its 4f electrons held in the core, so their moment and levels are left out. Its PAW file is pslibrary's, regenerated with an added f projector that was set by agreement with VASP.", "r²SCAN puts Cu's and Ag's filled d levels too high, so such a compound's gap is typically 0.6 to 1.1 eV too narrow, and can close.", "The ground state's values with spin–orbit coupling are our DFT code's without it, plus the changes that VASP finds in r²SCAN, since our DFT code can't add it with our PAW files that hold 4f electrons in the core."], "values": {"surface_energy_J_per_m2": 0.86, "ionisation_energy_eV": 4.11, "electron_affinity_eV": 2.08, "ionisation_energy_hse06_eV": 4.54, "electron_affinity_hse06_eV": 1.79, "gap_at_face_eV": 1.38, "filled_surface_states_above_valence_top_eV": 0.19, "empty_surface_states_below_conduction_bottom_eV": 0.47, "tensile_surface_stress_averaged_over_directions_N_per_m": 0.1, "outer_atoms_move_out_from_slab_middle_A": {"Nd": -0.53}}, "structure": {"cell": {"a": 10.079, "c": 6.232}, "sites": [["Nd", "6c", 0.144, 0.3589, 0], ["Cu", "2a", 0, 0, 0.0827], ["Sn", "2b", "1/3", "2/3", 0.4294], ["S", "2b", "1/3", "2/3", 0.8096], ["S", "6c", 0.0875, 0.568, 0.26], ["S", "6c", 0.1054, 0.2545, 0.5607]], "relaxed_in": "r²SCAN", "starting_structure": "a calculated one from the Materials Project", "slab": {"atoms": 96, "thickness_A": 20.2, "surface_cell": {"a": 6.23, "b": 17.46, "gamma": 90.0}}}, "ground_state": {"method": "r²SCAN", "program": "our DFT code", "energy_above_hull_meV_per_atom": 0, "magnetic_order_without_4f_moments": "none"}, "notes_on_the_results": {"notes": ["Another cut of this face gives 0.89 J/m²."]}, "run_times": {"this_property": ["The learned potential PET-OMat, first guess at the structure, which DFT may not use (24 atoms): 8 s on 4 vCPUs (Intel Xeon).", "The learned potential PET-OMat, screening and relaxations of candidate slabs, 4 runs (at most 128 atoms): from 65 s (1 face) to 7.5 min (13 faces) on 16 vCPUs, summing to 13 min.", "Our DFT code, r²SCAN relaxation in a fixed cell, 14 runs (cell with vacuum): from 28 s (48 atoms, 6 k-points, 4 steps) to 15 min (144 atoms, 12 k-points, 7 steps) on 16 vCPUs, summing to 36 min.", "Our DFT code, r²SCAN single point, 26 runs: from 14 s (48 atoms, 16 k-points) to 17 min (144 atoms, 24 k-points, cell with vacuum) on 16 vCPUs, summing to 63 min.", "Our DFT code, r²SCAN single point, 7 runs: from 16 s (24 atoms, 16 k-points) to 90 s (24 atoms, 40 k-points) on 4 vCPUs, summing to 4.7 min.", "Our DFT code, r²SCAN single point with band energies, 4 runs (8 k-points, bands at 14 k-points, cell with vacuum): from 93 s (72 atoms) to 3.1 min (96 atoms) on 16 vCPUs (AMD EPYC), summing to 9.1 min.", "Our DFT code, r²SCAN single point with band energies, 2 runs (24 atoms, bands at 1 k-point): 17 s (16 k-points) and 26 s (36 k-points) on 4 vCPUs (AMD EPYC).", "Our DFT code, HSE06 single point with band energies (24 atoms, 36 k-points, bands at 2 k-points): 2.2 min on 32 vCPUs (AMD EPYC).", "Our DFT code, HSE06 single point, 4 runs (cell with vacuum): from 19 min (48 atoms, 4 k-points) to 30 min (72 atoms, 2 k-points) on 16 vCPUs (AMD EPYC), summing to 90 min.", "Our DFT code, HSE06 single point, 2 runs (cell with vacuum): 12 min (72 atoms, 2 k-points) and 2.1 h (96 atoms, 4 k-points) on 32 vCPUs (AMD EPYC).", "Together these used 130 vCPU-hours.", "These runs were for 8 cuts of its faces together."]}}